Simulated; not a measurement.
{"formula": "Np2Rh3Pt3", "space_group": "Pmmm", "property": "Bader charges", "method": {"name": "r²SCAN, with Bader's analysis of the density", "program": "our DFT code", "known_error": "In our tests on over 100 crystals, our DFT code's and VASP's mean charges of an element differed by 0.01 e in the median, and by about 0.3 e at most, in perchlorates, where our DFT code's match a calculation with all the electrons."}, "notes": ["Sites are numbered by element in the order of the structure's list, and are given only where an element's atoms differ by 0.05 e or more.", "A Bader charge is not an oxidation state: in a salt it's usually smaller, and in an alloy it also counts how the atoms share the space.", "Our own script averages the atoms' charges, and gives any maximum of the density on a bond between two like atoms of a non-metal or metalloid to those atoms.", "Electrons between the atoms, as in an electride, count as an atom's unless the density has a maximum there.", "The values leave out spin–orbit coupling.", "The remaining notes are on the crystal's structure and ground state.", "A partly filled 5f shell has several states in r²SCAN, and a calculation can end in one that is up to 0.1 eV per atom above the lowest, with another gap and another ranking of the magnetic orders. In our tests, r²SCAN's volumes for metals with moments on uranium, plutonium or americium ran from 6% too small to 15% too large.", "The ground state's moments on neptunium are the spins alone, without the orbital moments that spin–orbit coupling brings. The real moments on neptunium, and their order, may be quite different, and in many such metals they vanish.", "DFT can miss strong correlation in the 5f bands of neptunium, so the real states at the Fermi level may be quite different.", "r²SCAN can give a metal moments that are too large, or that the real one lacks, and can choose the wrong order."], "caution": "The crystal's structure or ground state is in some doubt; see the notes after the results.", "structure": {"cell": {"a": 3.999, "b": 4.073, "c": 8.35}, "sites": [["Np", "2q", 0, 0, 0.2449], ["Rh", "1b", 0.5, 0, 0], ["Rh", "2t", 0.5, 0.5, 0.2496], ["Pt", "1d", 0.5, 0, 0.5], ["Pt", "1e", 0, 0.5, 0], ["Pt", "1g", 0, 0.5, 0.5]], "relaxed_in": "r²SCAN", "starting_structure": "a calculated one from the Alexandria database"}, "values": {"mean_charges_e": {"Np": 1.54, "Rh": -0.34, "Pt": -0.69}, "charges_of_unlike_sites_e": {"Pt1": -0.64, "Pt2": -0.79, "Pt3": -0.63}, "mean_basin_volumes_Å3": {"Np": 16.6, "Rh": 16.0, "Pt": 18.3}}, "ground_state": {"method": "r²SCAN", "program": "our DFT code", "energy_above_hull_meV_per_atom": 12, "magnetic_order": "ferrimagnetic"}, "notes_on_the_results": {"notes": ["The remaining notes are on the crystal's structure and ground state.", "In its magnetic order, a distortion shifts atoms by up to 0.02 Å, which is averaged out in the structure that is given."]}, "run_times": {"this_property": ["Our DFT code, r²SCAN single point with Bader charges (16 atoms, 360 k-points, spin-polarised): 2.5 min on 16 vCPUs (Intel Xeon)."]}}